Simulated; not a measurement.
{"formula": "Ti2Rh3Pd3", "space_group": "Pmmm", "property": "optical response and colour of a metal", "method": {"name": "r²SCAN", "program": "dft", "known_error": "In our tests on 21 metals, its reflectance near 633 nm missed the measured one by 4 percentage points in the median, but by 19 to 28 in copper, TiN and AuAl₂, and in an earlier test by 38 in VN."}, "notes": ["The spectrum is that of independent particles, without local fields or spin–orbit coupling. The free electrons' damping isn't calculated, but taken as 0.1 eV. The transitions between bands are smeared by 0.1 eV, and their lifetimes, which would smooth peaks and dips, are left out.", "A reflectance is a flat surface's at normal incidence, and the colour is that of its mirror reflection in daylight. They and ε are means over polarisations. The film is free-standing and has that mean ε, and the sunlight is AM1.5G. The sphere is far smaller than the wavelength, and a value for a range is a mean over photon energy.", "The lowest plasmon is taken as the first energy at which ε₁ rises through zero with an ε₂ under 2, or under 5 if that zero is sharp. The strongest peak of energy loss can lie far higher. Over 8 eV ε₁ often grazes zero, so the plasmon can be many eV wide, and another zero could have counted. Its energy hasn't been tested against measurement."], "structure": {"cell": {"a": 3.859, "b": 3.915, "c": 7.582}, "sites": [["Ti", "2q", 0, 0, 0.2438], ["Rh", "1b", 0.5, 0, 0], ["Rh", "1d", 0.5, 0, 0.5], ["Rh", "1e", 0, 0.5, 0], ["Pd", "1g", 0, 0.5, 0.5], ["Pd", "2t", 0.5, 0.5, 0.2488]], "relaxed_in": "r²SCAN", "starting_structure": "a calculated one from the Alexandria database"}, "values": {"unscreened_plasma_energy_of_free_electrons_eV": 4.64, "least_unscreened_plasma_energy_over_polarisations_eV": 4.04, "polarisation_of_plasmon_and_onset": "along b", "lowest_plasmon_eV": 9.31, "interband_onset_eV": null, "reflectance_percent": {"450 nm": 67, "550 nm": 67, "633 nm": 64, "650 nm": 64}, "permittivity_at_633_nm": {"ε1": 5.1, "ε2": 44}, "interband_ε2": {"0.5 eV": 35, "0.75 eV": 37, "1 eV": 29, "1.25 eV": 31, "1.5 eV": 48, "2 eV": 44, "3 eV": 25, "5 eV": 6.1}, "colour_CIELAB": {"L*": 85, "a*": -2, "b*": -1, "C*": 2}, "sunlight_absorbed_by_an_opaque_piece_percent": 36, "daylight_through_a_10_nm_film_percent": 8, "width_of_hyperbolic_range_eV": 0.0, "absorption_of_a_small_sphere_in_water_um2_per_um3": {"400 to 700 nm": 7.4, "700 to 1350 nm": 2.6}, "mean_interband_ε2_from_800_to_2500_nm": 35}, "ground_state": {"method": "r²SCAN", "program": "dft", "energy_above_hull_meV_per_atom": 42, "magnetic_order": "none"}, "notes_on_the_results": {"notes": ["The free electrons' plasma energy is 4.64 eV (4.7 along a, 5.1 along b and 4.0 along c). The plasmon is given for light polarised along b, where the crystal conducts best. That polarisation's ε₁ first rises through zero at 0.97 eV, but with an ε₂ of 36 that is too damped to count as a plasmon. The lowest zero that is sharp, or has little loss, is the plasmon at 9.31 eV.", "Up to 8 eV, the mean ε₂ of the transitions between bands has a local peak of 54 at 1.6 eV. For light polarised along b, the ε₂ of the transitions between bands is already over 1 at 0.3 eV, the lowest energy that is looked at, so no onset is given. A clear window, in which it stays under 1 just above the plasmon, is looked for only where the plasmon lies under 5 eV.", "At 633 nm, depending on the polarisation, it reflects 64% along a, 63% along b and 65% along c, a contrast of 2 points.", "The absorption of a small sphere of it in water has no strong, clear peak between 0.5 and 5 eV, but rises to 72 μm² per μm³ by 5 eV. The sphere's plasmon needs ε₁ near −3.5 and a small ε₂.", "From 0.80 eV to 0.96 eV, ε₁ is negative for one polarisation and positive for another, and that is the widest of several such stretches. But to count as hyperbolic it has to be larger in size than ε₂ in both, and no such range is 0.05 eV wide. Within that stretch it comes nearest at 0.86 eV, where ε is 3.9 + 33i along a, −5.2 + 43i along b and 4.6 + 31i along c."]}, "run_times": {"this_property": ["r²SCAN single point with independent-particle optics (8 atoms, 540 k-points, 270-point k-mesh for the optics, 142 bands, k·p interpolation between the k-points): 2.2 min on 4 vCPUs (AMD EPYC)."]}}